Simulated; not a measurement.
{"formula": "C12H11BrN2O", "space_group": "P-1", "property": "effective masses", "method": {"name": "r²SCAN+rVV10 without spin–orbit coupling or phonons, as the bare bands' conductivity masses, averaged over each edge's carriers at 300 K", "program": "The DFT code and BoltzTraP2 26.3.1"}, "notes": ["A carrier's mass is the harmonic mean over directions.", "The distance to the next band is the least at one k-point, among the states within 0.1 eV of the edge.", "Values are capped at 50 mₑ. A heavier mass is only rough, and the interpolation's noise can make it far too light.", "Coordinates of k are in the reciprocal axes of the conventional cell.", "The remaining notes are on the crystal's structure and ground state.", "In a crystal of molecules, the gap in r²SCAN+rVV10 was typically 35 to 45% narrower than by G₀W₀ in our tests."], "structure": {"cell": {"a": 7.043, "b": 7.16, "c": 11.742, "alpha": 96.66, "beta": 108.75, "gamma": 101.04}, "sites": [["C", "2i", 0.0022, 0.4786, 0.2527], ["C", "2i", 0.0344, 0.1501, 0.2053], ["C", "2i", 0.0555, 0.6981, 0.8271], ["C", "2i", 0.14, 0.7379, 0.0478], ["C", "2i", 0.1478, 0.4973, 0.3682], ["C", "2i", 0.1844, 0.1756, 0.3204], ["C", "2i", 0.2412, 0.3493, 0.4034], ["C", "2i", 0.3696, 0.1702, 0.6942], ["C", "2i", 0.4109, 0.7327, 0.9619], ["C", "2i", 0.4791, 0.7867, 0.1775], ["C", "2i", 0.4762, 0.7188, 0.8533], ["C", "2i", 0.4507, 0.2399, 0.9211], ["H", "2i", 0.0095, 0.9852, 0.8594], ["H", "2i", 0.0607, 0.4014, 0.7767], ["H", "2i", 0.2568, 0.0583, 0.3449], ["H", "2i", 0.2375, 0.0511, 0.6824], ["H", "2i", 0.3562, 0.369, 0.4937], ["H", "2i", 0.2903, 0.2345, 0.9077], ["H", "2i", 0.3051, 0.295, 0.6733], ["H", "2i", 0.4078, 0.576, 0.7943], ["H", "2i", 0.3564, 0.2561, 0.1164], ["H", "2i", 0.4248, 0.8233, 0.797], ["H", "2i", 0.4446, 0.136, 0.6293], ["O", "2i", 0.0463, 0.284, 0.9727], ["N", "2i", 0.209, 0.7239, 0.9467], ["N", "2i", 0.2837, 0.7784, 0.1628], ["Br", "2i", 0.2188, 0.7329, 0.4826]], "relaxed_in": "r²SCAN+rVV10", "starting_structure": "a measured one from the Crystallography Open Database"}, "values": {"electron_mass_mₑ": 5.6, "electron_masses_by_direction_mₑ": {"at 3° from [101]": 3.0, "at 2° from [110]": 6.4, "at 22° from [1−10]": 25}, "electron_density_of_states_mass_mₑ": 6.3, "effective_density_of_conduction_states_at_300_K_per_cm3": 4e+20, "conduction_bottom_at": "zone-boundary point k = (−0.5, 0.5, 0.5)", "distance_to_the_next_conduction_band_eV": 0.06, "hole_mass_mₑ": 5.9, "hole_masses_by_direction_mₑ": {"at 4° from a": 2.3, "at 12° from the normal to the ac plane": 12, "normal to the ab plane": "over 50"}, "hole_density_of_states_mass_mₑ": 6.5, "effective_density_of_valence_states_at_300_K_per_cm3": 4.2e+20, "valence_top_at": "zone-boundary point k = (0.5, 0, 0)", "distance_to_the_next_valence_band_eV": 0.11}, "ground_state": {"method": "r²SCAN+rVV10", "program": "dft", "energy_above_hull_meV_per_atom": 235, "magnetic_order": "none"}, "notes_on_the_results": {"notes": ["Holes, whose edge lies at the zone-boundary point k = (0.5, 0, 0): 2.33 mₑ at 4° from a, 12.5 at 12° from the normal to the ac plane and 330 normal to the ab plane, with a harmonic mean of 5.86. Their density-of-states mass, with all bands and valleys, is 6.54 mₑ. At the edge's own wavevector, the next band lies 0.33 eV lower. Among the states within 0.1 eV of the edge, that vertical distance falls to about 0.11 eV.", "The remaining notes are on the crystal's structure and ground state.", "Its volume ends 8% smaller than in the measured structure from which it began. The calculation leaves out thermal and zero-point expansion."], "on_the_method": {"known_error": "We have no test on crystals of molecules or on bands as narrow as its electrons' and holes', whose masses depend strongly on the functional, and whose real carriers often hop as small polarons."}}, "run_times": {"this_property": ["r²SCAN+rVV10 single point with band energies, 5 runs (54 atoms, 24 k-points): from 15 s (bands at 2 k-points) to 92 s (bands at 320 k-points) on 16 vCPUs (Intel Xeon), summing to 3.8 min.", "BoltzTraP2, band interpolation and Boltzmann transport (54 atoms, 5 bands, 307 irreducible k-points): 3 s on 4 vCPUs (AMD EPYC).", "Together these used 61 vCPU-minutes."]}}